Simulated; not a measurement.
{"title": "Diffusion of N through HfC, as an interstitial", "series": ["Light impurities in HfC, between the sites", "N in conducting carbides, between the sites"], "method": "Plane-wave PAW DFT in VASP 6.6.1, in a neutral periodic cell of the ideal crystal, of fixed size, with no spin–orbit coupling. The supercells have no spin, though PBEsol tested the guest's main structures for a moment. The learned potentials PET-OMat-S 1.0 and PET-MAD-S 1.6 proposed structures and shaped the optimiser's steps, and give none of the values. r²SCAN relaxed them with quicker settings: a coarse 2×2×2 k-mesh, a smearing of 0.2 eV, a cutoff of 400 eV, and softer PAW datasets, some with fewer semicore shells. Those also gave the guest's force constants, by central differences with the host held still. Its final energies are single points at 500 eV, with the recommended or harder datasets, on a 5×5×5 mesh in the coarse mesh's density (Harris's energy), extrapolated from a smearing of 0.1 eV to none. For those each structure was given any symmetry that it had within 0.1 Å, and stretched to those datasets' lattice, which was relaxed at 800 eV. r²SCAN+rVV10, PBEsol and RPBE gave single points at those structures on the coarse mesh, stretched to each one's own lattice (for r²SCAN+rVV10 only to first order, by the pressure), and take r²SCAN's correction for the mesh and its force constants. Each relaxed its own gases and elements.", "search": "Between them the potentials found 28 forms and tried 175 paths. r²SCAN's runs on those that could matter numbered 34 for single points, 5 for relaxations and 6 for searches for saddles. Each new saddle that converged was followed down to its ends. Twenty random cases were searched again, harder and from another seed but with the same potentials. They gave no path that was over 0.02 eV (1%) lower. The guest may push out a host atom that stays near, but the crystal has no other defect. In a real film, grain boundaries are often much faster than the lattice.", "definitions": "A migration barrier is the highest saddle of the lowest path found on which the guest can travel without end in those directions, over its lowest form. Directions are on the conventional cell's three axes. The diffusivity is a lone interstitial's, from harmonic transition-state theory for each hop found, summed over the crystal's network of them. It counts only the guest's own vibrations, and leaves out the host's, tunnelling, recrossing, expansion, melting and changes of phase. The theory fails where a barrier is under a few kT, and an error of 0.1 eV is 0.75 decades at 400 °C. The activation energy and D₀ are those of the tangent to ln D against 1/kT. The permeability is the interstitials' steady flux times a film's thickness, with 1 bar of each named gas on one side and no guest on the other. It assumes a dilute solution, surfaces in equilibrium with the gases, and that no compound of the guest forms, so under a reactive gas it's only a coefficient, to be scaled down to the guest's real activity. A relaxation volume is the defect's swelling of the crystal at a fixed shape: the rise in the cell's pressure times its volume, over the bulk modulus for an even scaling of the perfect crystal. A free crystal's can differ much where the crystal is anisotropic or its atoms shift under pressure, and a small one even in sign. The strain energy is roughly what the even swelling would release, and hasn't been taken off.", "known_errors": "The main method was set against measurements of B, C, N or O in compounds: 1 of its activation energies was off by 8% (0.17 eV too high). That had too few cases for a verdict. Any other quantity here is unchecked. In tests, a still finer mesh moved barriers by up to 0.04 eV (3%) in eight cases, harder datasets at 600 eV by up to 0.01 eV (1%) in six, and a self-consistent density by as much in five. The fine mesh's own correction can be 0.2 eV (about 10%), so the path that the coarse one chose may not be quite the lowest. The cell's size wasn't tested. Relaxation volumes come from the coarse mesh, and were up to 12% off for five interstitials, and probably about 20% for copper's vacancy, though one doubtful test gave 50%. A hop that seemed to lie well under the highest had only one single point, which can miss its top.", "doubts": ["Some of these results are doubtful; see the notes after them."], "host": {"name": "HfC", "structure": "rock salt", "space_group": "Fm-3m (225)", "r²SCAN lattice constants, Å": [4.639, 4.639, 4.639], "r²SCAN bulk modulus, under a uniform stretch with no relaxation, GPa": 252, "supercell": "128 sites, about 13 Å or more from their images", "formation energy, eV per atom": {"r²SCAN": -1.16, "r²SCAN+rVV10": -1.17, "PBEsol": -1.01, "RPBE": -0.98}, "r²SCAN mean Bader charges, e": {"Hf": 2.0, "C": -2.0}}, "traps": "In r²SCAN, the C vacancy binds this guest by 5.61 eV. In r²SCAN, the Hf vacancy binds this guest by 4.97 eV. That vacancy isn't a plain one: when alone a host atom leaves its site, and with the guest a host atom leaves its site. With vacancies in equilibrium, r²SCAN has at most about 10^-29 of the guests as interstitials at 400 °C. So a measured diffusivity would be that much lower, unless the guest moves faster with vacancies, which wasn't calculated. Such traps lower the effective diffusivity, but not the steady permeation by interstitials.", "values": {"migration barrier in all three dimensions, eV": {"static": {"r²SCAN": 2.23, "r²SCAN+rVV10": 2.19, "PBEsol": 1.72, "RPBE": 2.03}, "with zero-point energies": {"r²SCAN": 2.23, "r²SCAN+rVV10": 2.19, "PBEsol": 1.71, "RPBE": 2.02}}, "agreement": "r²SCAN, r²SCAN+rVV10, PBEsol and RPBE put the lowest static barrier from 1.72 to 2.23 eV, a spread of 23% of r²SCAN's value.", "diffusivity": {"log₁₀ D, with D in m²/s": {"100 °C": {"r²SCAN": -37.7, "r²SCAN+rVV10": -37.2, "PBEsol": -30.7, "RPBE": -35.0}, "400 °C": {"r²SCAN": -24.4, "r²SCAN+rVV10": -24.1, "PBEsol": -20.5, "RPBE": -22.9}, "800 °C": {"r²SCAN": -18.2, "r²SCAN+rVV10": -18.0, "PBEsol": -15.7, "RPBE": -17.3}}, "activation energy at 400 °C, eV": {"r²SCAN": 2.22, "r²SCAN+rVV10": 2.18, "PBEsol": 1.7, "RPBE": 2.02}, "log₁₀ D₀ at 400 °C, with D₀ in m²/s": {"r²SCAN": -7.8, "r²SCAN+rVV10": -7.8, "PBEsol": -7.8, "RPBE": -7.8}}, "log₁₀ of the permeability, in atoms m⁻¹ s⁻¹": {"under N₂": {"100 °C": {"r²SCAN": -37.8, "r²SCAN+rVV10": -36.2, "PBEsol": -33.3, "RPBE": -41.4}, "400 °C": {"r²SCAN": -12.9, "r²SCAN+rVV10": -12.0, "PBEsol": -10.4, "RPBE": -14.9}, "800 °C": {"r²SCAN": -1.2, "r²SCAN+rVV10": -0.7, "PBEsol": 0.3, "RPBE": -2.5}}, "under NH₃ and H₂": {"100 °C": {"r²SCAN": -41.0, "r²SCAN+rVV10": -39.5, "PBEsol": -39.9, "RPBE": -42.5}, "400 °C": {"r²SCAN": -12.1, "r²SCAN+rVV10": -11.3, "PBEsol": -11.5, "RPBE": -12.9}, "800 °C": {"r²SCAN": 1.5, "r²SCAN+rVV10": 2.0, "PBEsol": 1.9, "RPBE": 1.0}}}}, "the lowest form, in r²SCAN": {"form": "The guest is on a site of C, 0.03 Å from its centre. Site with no atom of its own within 0.7 Å: C (4.6 Å from the guest). An atom of C (4.6 Å from the guest) lies off the sites, or shares one. An atom of C (4.6 Å from the guest) lies off the sites, or shares one.", "guest's nearest atoms' distances, Å": {"Hf": [2.22, 2.33, 2.33, 2.34, 2.34, 2.35]}, "guest's Bader charge, e": -1.84, "guest's Bader volume, Å³": 12.6, "quanta of the guest's vibrations, meV": [59, 60, 62], "relaxation volume, Å³": 10.3, "strain energy of the fixed cell, eV": 0.05, "atoms around the guest (x y z from it, Å)": "Hf 0.00 -2.22 0.00; Hf -2.33 0.02 0.00; Hf 2.33 0.02 0.00; Hf 0.00 0.03 2.34; Hf 0.00 0.03 -2.34; Hf 0.00 2.35 0.00; C 0.00 -2.29 -2.29; C 0.00 -2.29 2.29; C -2.29 2.33 0.00; C 2.29 2.33 0.00; C 2.31 0.02 2.31; C -2.31 0.02 -2.31; C 2.31 0.02 -2.31; C -2.31 0.02 2.31; C 2.35 -2.27 0.00; C -2.35 -2.27 0.00; C 0.00 2.33 2.31; C 0.00 2.33 -2.31"}, "the highest saddle for travel in all three dimensions, in r²SCAN": {"on a hop in which": "the guest moves 0.87 Å", "form": "The guest lies 1.62 Å from the nearest site, which is one of C.", "guest's nearest atoms' distances, Å": {"C": [1.47, 1.83]}, "guest's Bader charge, e": -1.27, "guest's Bader volume, Å³": 7.9, "quanta of the guest's vibrations across the path, meV": [77, 89], "relaxation volume, Å³": 7.9, "strain energy of the fixed cell, eV": 0.03, "atoms around the guest (x y z from it, Å)": "C 0.67 -0.93 -0.93; C 0.70 1.20 1.20; Hf 0.74 -1.21 1.46; Hf 0.74 1.46 -1.21; Hf -1.69 -1.03 -1.03; Hf -1.64 1.22 1.22; C -1.76 1.37 -1.14; C -1.76 -1.14 1.37; Hf 3.02 -1.04 -1.04; C 2.99 -1.06 1.29; C 2.99 1.29 -1.06"}, "path": {"about": "These hops can be repeated without end, with any steps between forms that differ by under 0.35 Å, which are taken to have no barrier and aren't listed. Energies here are r²SCAN's with the quicker settings, which can be 0.1 eV or more off, over form A, which is the lowest. A form with no energy wasn't fully relaxed in DFT, and its shape may be a learned potential's. A is in none of these hops, so the barrier includes their forms' height over it, and reaching them from A may cost more.", "forms": {"A": {"energy, eV": 0.0, "form": "The guest is on a site of C, 0.03 Å from its centre. Site with no atom of its own within 0.7 Å: C (4.6 Å from the guest). An atom of C (4.6 Å from the guest) lies off the sites, or shares one. An atom of C (4.6 Å from the guest) lies off the sites, or shares one.", "guest's nearest atoms' distances, Å": {"Hf": [2.22, 2.33, 2.33, 2.34, 2.34, 2.35]}}, "B": {"energy, eV": null, "form": "The guest is on a site of C, 0.64 Å from its centre. Site with no atom of its own within 0.7 Å: C (0.6 Å from the guest). An atom of C (1.2 Å from the guest) lies off the sites, or shares one.", "guest's nearest atoms' distances, Å": {"C": [1.24]}}, "C": {"energy, eV": null, "form": "The guest lies 0.96 Å from the nearest site, which is one of C.", "guest's nearest atoms' distances, Å": {"C": [1.29]}}, "D": {"energy, eV": null, "form": "The guest lies 1.74 Å from the nearest site, which is one of C.", "guest's nearest atoms' distances, Å": {"C": [1.57, 1.58], "Hf": [2.03, 2.04]}}}, "hops": [{"from": "B", "to": "C", "top, eV": null, "note": "No saddle was shown to join these forms. The path is a learned potential's or a straight one, which DFT checked only by single points."}, {"from": "C", "to": "D", "in which": "the guest moves 0.87 Å", "top, eV": 2.33}, {"from": "D", "to": "C", "in which": "the guest moves 0.87 Å", "top, eV": 2.33}, {"from": "C", "to": "B", "top, eV": null, "note": "No saddle was shown to join these forms. The path is a learned potential's or a straight one, which DFT checked only by single points."}]}, "notes_on_the_results": {"doubts": ["In the lowest interstitial at least one of the host's atoms has left its own site, which may take a high barrier. The values assume that such an atom stays near, though it may go off altogether and leave the guest with a vacancy. By the quicker settings, the guest in the undisturbed crystal lies about 1.7 eV higher, and would have a higher solution energy, a stronger binding to vacancies and perhaps a lower barrier, by up to that much."]}, "run_times": ["a perfect crystal, relaxed in r²SCAN in VASP, 4 runs (2 atoms): 63 to 262 s each on 32 vCPUs (AMD EPYC).", "a perfect crystal, relaxed in PBEsol in VASP, 3 runs (2 atoms): 49 to 167 s each on 32 vCPUs (AMD EPYC).", "a perfect crystal, relaxed in RPBE in VASP, 3 runs (2 atoms): 35 to 115 s each on 32 vCPUs (AMD EPYC, Intel Xeon).", "a perfect crystal, relaxed in r²SCAN+rVV10 in VASP, 3 runs (2 atoms): 68 to 176 s each on 32 vCPUs (AMD EPYC).", "a reference gas, relaxed in r²SCAN in VASP, with its vibrations, 3 runs (2 to 4 atoms): 197 to 542 s each on 16 vCPUs (AMD EPYC).", "a reference gas, relaxed in PBEsol in VASP, with its vibrations, 3 runs (2 to 4 atoms): 131 to 211 s each on 16 vCPUs (AMD EPYC).", "a reference gas, relaxed in RPBE in VASP, with its vibrations, 3 runs (2 to 4 atoms): 90 to 210 s each on 16 vCPUs (AMD EPYC).", "a reference gas, relaxed in r²SCAN+rVV10 in VASP, with its vibrations, 3 runs (2 to 4 atoms): 550 to 1,448 s each on 16 vCPUs (AMD EPYC).", "single points in r²SCAN and r²SCAN+rVV10 in VASP, with Bader charges by critic2, and r²SCAN's levels on the fine mesh, 5 runs (128 to 129 atoms): 5,940 to 11,217 s each on 32 vCPUs (AMD EPYC, Intel Xeon).", "a PBEsol single point in VASP, on the coarse mesh, 5 runs (128 to 129 atoms): 1,128 to 4,007 s each on 16 vCPUs (AMD EPYC, Intel Xeon).", "a RPBE single point in VASP, on the coarse mesh, 5 runs (128 to 129 atoms): 1,801 to 3,802 s each on 16 vCPUs (AMD EPYC, Intel Xeon).", "a search for forms and paths with the learned potential PET-OMat-S 1.0, which only proposes structures (129 atoms): 2,159 s on 8 vCPUs (Intel Xeon).", "a search for forms and paths with the learned potential PET-MAD-S 1.6, which only proposes structures (129 atoms): 3,050 s on 8 vCPUs (AMD EPYC).", "the choice of the next runs, with any further paths from the learned potential PET-OMat-S 1.0, 9 runs: 3 to 385 s each on 4 vCPUs (AMD EPYC, Intel Xeon).", "a r²SCAN single point in VASP, to screen a proposed structure, 34 runs (129 atoms): 757 to 5,836 s each on 16 vCPUs (AMD EPYC, Intel Xeon).", "a r²SCAN relaxation in VASP, with the guest's force constants, 5 runs (129 atoms): 3,452 to 5,698 s each on 32 vCPUs (AMD EPYC, Intel Xeon).", "a r²SCAN search for a saddle in VASP, with the guest's force constants and a descent to its ends, 4 runs (129 atoms): 2,170 to 10,584 s each on 32 vCPUs (AMD EPYC, Intel Xeon).", "a r²SCAN search for a saddle in VASP, from an elastic band, with the guest's force constants and a descent to its ends, 2 runs (129 atoms): 22,399 to 24,167 s each on 32 vCPUs (AMD EPYC, Intel Xeon).", "PBEsol single points in VASP, with and without spin, 2 runs (129 atoms): 1,777 to 2,046 s each on 16 vCPUs (AMD EPYC, Intel Xeon)."]}